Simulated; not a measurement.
{"formula": "VRhSn", "space_group": "F-43m", "property": "band gap", "method": {"name": "HSE06, without phonons or spin–orbit coupling, but for the values that name the coupling", "program": "dft"}, "notes": ["The change that spin–orbit coupling makes to the gap is from HSE06 made self-consistent with it."], "values": {"band_gap_eV": 1.31, "gap_type": "indirect", "valence_top_at": "L", "conduction_bottom_at": "X", "least_direct_gap_eV": 1.67, "least_direct_gap_at": "W", "band_gap_with_spin_orbit_eV": 1.28, "least_direct_gap_with_spin_orbit_eV": 1.53}, "structure": {"cell": {"a": 6.015}, "sites": [["V", "4a", 0, 0, 0], ["Rh", "4c", 0.25, 0.25, 0.25], ["Sn", "4b", 0.5, 0.5, 0.5]], "relaxed_in": "r²SCAN", "starting_structure": "a calculated one from the Open Quantum Materials Database"}, "ground_state": {"method": "r²SCAN", "program": "dft", "energy_above_hull_meV_per_atom": 69, "band_gap_eV": 0.63, "band_gap_with_spin_orbit_eV": 0.57, "magnetic_order": "none"}, "notes_on_the_results": {"on_the_method": {"known_error": "In our tests on 13 compounds of Ru, Rh or Os without moments, to which it gave under 2.3 eV, HSE06's gap was always wider than the measured one, by 0.35 eV on average."}}, "run_times": {"this_property": ["HSE06 single point with band energies (3 atoms, 7×7×7 k-mesh, bands at 4 k-points): 12 s on 16 vCPUs (AMD EPYC).", "HSE06 single point (3 atoms, 4×4×4 k-mesh): 6 s on 16 vCPUs (AMD EPYC).", "HSE06+SOC single point (3 atoms, 4×4×4 k-mesh): 19 s on 16 vCPUs (AMD EPYC).", "Together these used 9.9 vCPU-minutes."]}}